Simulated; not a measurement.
{"what": "The passage of one Li atom through graphene with a divacancy whose 4 rim atoms are replaced by N.", "series": ["Metals through graphene with a divacancy whose 4 rim atoms are replaced by N (the metal changes)", "Li through openings in graphene (the opening changes)"], "method": "Plane-wave PAW DFT in our DFT code, with a smooth cutoff about 510 eV, Gaussian smearing of 0.05 eV, a dipole correction and a search for lower electronic states at each minimum and top. Structures, and every value that names no other method, are from r²SCAN+rVV10 on a shifted 2×2 k-mesh, at its own lattice constant. The values of HSE06+rVV10, rev-vdW-DF2, RPBE are single points at those structures, and not their own minima or saddles. HSE06's rVV10 has our DFT code's own fitted damping. RPBE has no dispersion. Each value under energies includes the change that r²SCAN+rVV10 gave on a shifted 4×4 k-mesh. The periodic cell is neutral, with one guest, and the sheet free-standing, with no substrate, metal film or field. Energies are static, with no zero-point or thermal terms, and with collinear spin and no spin–orbit coupling.", "search": "The learned potential PET-MAD-S 1.6 proposed the structures: it dropped the atom on up to ten spots of each face (or of one, where they're alike) and put it at 16 random places in the sheet, all within 2.5 Å of the defect's middle. The minima and tops given here were then relaxed in r²SCAN+rVV10, with every atom free and the cell fixed, the tops by a climbing elastic band. The atom was also dropped into the widest channel in r²SCAN+rVV10 itself. The path is the lowest over all those hops, which may be joined through copies by symmetry. Hops that looked far lower than the highest weren't climbed. No path was tried on which the atom stays behind in place of one of the sheet's, so a lower route may exist.", "lab_check": "The barriers are unchecked, as we found no measured one for a metal's passage through a known opening. Against related measurements, mostly on supported sheets or bulk crystals, r²SCAN+rVV10 missed two of our marks. Taking a top under the free atom's energy plus 0.3 eV as passable, it gave 4 of 5 reported outcomes (3 of them inferred with DFT's help), but not the only one that was blocked, Au at bilayer silica. For K on graphene it gave a binding 46% (0.46 eV) stronger, and a height just over 7% lower, than those on graphite, against marks of 25% and 7%. It met our marks on 6 bond lengths in graphene's holes (1.2% off on average; 4 are EXAFS fits of N-doped carbon powders) and on adatoms' sites and magnetism (5 of 6 right, but not Co's site).", "known_errors": "The search can miss a lower path or minimum. A second one, with other random starts and twice the effort, moved 5 of 58 random cases' barriers by over 0.1 eV: one down by 0.4 eV (53%), and four up by 8 to 14%. Another learned potential led DFT to a barrier over 0.1 eV lower in 2 of 27 (by 4 to 5%), and to such a deeper minimum in 1 of 28 (by 7% of its binding). Cells about twice as large moved 10 barriers by 0.05 eV on average (1.5% of their mean, but 45% of the smallest), and their binding energies by up to 7%, though the cases that depend most on the k-mesh weren't among them. In 4 cases VASP, on the same structures, differed by up to 0.02 eV in the barrier (at most 8%) and up to 0.13 eV in the binding energy (29% of that one).", "definitions": "A minimum counts if the guest has pulled none of the sheet's atoms from its place and lies within 3.3 Å of the defect's axis, or else only where no other was found. A landing is the lowest such one that an atom dropped from that side relaxed into, which can lie within the sheet, or at which the proposed paths stopped at over 0.5 Å from the middle on that side, if the way from there has the same top. A barrier is the path's top over that landing, so it leaves out the energy to get away again afterwards. The binding energy is the free atom's and the empty sheet's, less that of the deepest minimum that counts, which needn't lie on the path. A height is over the sheet's middle plane, as that lies about the atom. The solid metal is bcc Li.", "empty_sheet": {"cell": "C66N4", "unstrained_lattice_constant_A": 2.455, "faces_are_alike": true, "widest_straight_channel_radius_to_the_nuclei_A": 1.92, "buckling_A": 0.3, "cell_moment_muB": {"r²SCAN+rVV10": 0.0, "HSE06+rVV10": 0.0, "rev-vdW-DF2": 0.0, "RPBE": 0.0}, "work_function_of_the_upper_face_eV": 4.51, "about": "This is the lowest form that was found from starts near the plain cut. One whose atoms have hopped to other sites could be lower.", "largest_move_as_the_opening_relaxed_A": 0.17}, "free_atom_moment_muB": {"r²SCAN+rVV10": 1.0, "HSE06+rVV10": 1.0, "rev-vdW-DF2": 1.0, "RPBE": 1.0}, "outcome": "From above the atom relaxes as far as it does from below, so no barrier was found on the way in. What holds it back is the depth of its minimum. In r²SCAN+rVV10 the opening holds the atom 3.9 eV more tightly than the perfect sheet does, so getting away costs more than passing.", "energies": {"barrier_from_above_eV": {"r²SCAN+rVV10": 0.0}, "binding_energy_eV": {"r²SCAN+rVV10": 5.31, "HSE06+rVV10": 5.29, "rev-vdW-DF2": 5.11, "RPBE": 4.72}, "deepest_minimum_over_the_solid_metal_eV": {"r²SCAN+rVV10": -3.69}, "deepest_minimum_over_an_adatom_on_the_perfect_sheet_eV": {"r²SCAN+rVV10": -3.92, "HSE06+rVV10": -3.97, "rev-vdW-DF2": -3.8, "RPBE": -3.69}}, "agreement": {"binding_energy": "The 4 functionals span 0.59 eV (11% of r²SCAN+rVV10's value), and agree on the sign."}, "landing_from_above": {"height_A": -0.0, "nearest_neighbours_A": {"N": [1.92, 1.92, 1.93, 1.93]}, "guest_hirshfeld_moment_muB": 0.01, "guest_bader_charge_e": 0.88, "largest_move_of_a_sheet_atom_A": 0.16, "cell_moment_muB": {"r²SCAN+rVV10": 0.99, "HSE06+rVV10": 1.0, "rev-vdW-DF2": 0.53, "RPBE": 0.76}, "about_the_moments": "On the finer k-mesh r²SCAN+rVV10 gives the cell 0.61 μB, so these moments, and the splitting of any levels, come partly from the coarser one.", "work_function_of_the_upper_face_eV": 4.14}, "structures": {"about": "Cartesian positions in Å, from r²SCAN+rVV10, of the guest and of 24 of the sheet's atoms about its way.", "cell": [[14.728, 0.0, 0.0], [-7.364, 12.755, 0.0], [0.0, 0.0, 14.0]], "empty": ["C -1.75 2.47 -0.07", "N -0.57 1.83 -0.15", "C -1.82 3.90 -0.04", "C 1.82 -3.90 0.04", "N 0.57 -1.83 0.15", "C 1.75 -2.47 0.06", "N 1.87 0.43 -0.15", "C 3.02 -0.27 -0.07", "C 0.58 2.49 -0.12", "C 1.87 1.75 -0.12", "C -0.60 4.62 -0.04", "C 0.62 3.91 -0.06", "C 2.99 -1.72 0.00", "C 4.29 0.38 -0.04", "C 3.08 2.50 -0.06", "C 4.30 1.79 -0.04", "C -4.29 -0.38 0.04", "C -3.08 -2.50 0.06", "C -3.02 0.27 0.06", "N -1.87 -0.43 0.15", "C -2.99 1.72 0.00", "C -0.62 -3.91 0.06", "C -1.87 -1.75 0.12", "C -0.58 -2.49 0.12"], "landing_from_above": ["Li 0.00 0.00 0.01", "C -1.74 2.47 0.00", "N -0.54 1.85 0.01", "C -1.81 3.90 -0.01", "C 1.81 -3.90 0.00", "N 0.54 -1.85 0.02", "C 1.74 -2.47 0.01", "N 1.87 0.45 0.00", "C 3.01 -0.27 0.00", "C 0.61 2.53 0.00", "C 1.88 1.79 0.00", "C -0.60 4.63 -0.01", "C 0.63 3.93 -0.01", "C 2.98 -1.72 0.00", "C 4.28 0.38 0.00", "C 3.09 2.51 -0.01", "C 4.31 1.79 0.00", "C -4.28 -0.38 0.02", "C -3.09 -2.51 0.02", "C -3.01 0.27 0.02", "N -1.87 -0.45 0.03", "C -2.98 1.72 0.01", "C -0.63 -3.93 0.01", "C -1.88 -1.79 0.03", "C -0.61 -2.53 0.02"]}, "run_times": ["relaxation with r²SCAN+rVV10 in our DFT code (2 atoms): 4 s on 8 vCPUs (AMD EPYC).", "starting structures, relaxed by the learned potential PET-MAD-S 1.6 (70 atoms): 80 s on 4 vCPUs (AMD EPYC).", "r²SCAN+rVV10 relaxations in our DFT code, with searches for lower electronic states, 8 runs (70 to 71 atoms): 123 to 291 s each on 16 vCPUs (AMD EPYC, Intel Xeon).", "a search for resting places and paths, by the learned potential PET-MAD-S 1.6 (71 atoms): 135 s on 8 vCPUs (AMD EPYC).", "single points in our DFT code, with searches for lower electronic states, by r²SCAN+rVV10, rev-vdW-DF2, RPBE, 3 runs (1 to 71 atoms): 37 to 435 s each on 16 vCPUs (AMD EPYC).", "HSE06+rVV10 single point in our DFT code, started from r²SCAN+rVV10's, with searches for lower electronic states, 2 runs (70 to 71 atoms): 39 to 43 s each on one H200.", "HSE06+rVV10 single point in our DFT code, started from r²SCAN+rVV10's, with searches for lower electronic states (1 atoms): 12 s on one H100.", "r²SCAN+rVV10 relaxation of the solid metal in our DFT code (1 atoms): 8 s on 8 vCPUs (AMD EPYC)."]}